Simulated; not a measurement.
{"formula": "RbK4CuO2Se", "space_group": "P4/mmm", "property": "effective masses", "method": {"name": "r²SCAN+rVV10 without spin–orbit coupling or phonons, as the bare bands' conductivity masses, averaged over each edge's carriers at 300 K", "program": "The DFT code and BoltzTraP2 26.3.1"}, "notes": ["A carrier's mass is the harmonic mean over directions.", "The distance to the next band is the least at one k-point, among the states within 0.1 eV of the edge.", "The remaining notes are on the crystal's structure and ground state.", "r²SCAN+rVV10 puts Cu's and Ag's filled d levels too high, so such a compound's gap is typically 0.6 to 1.1 eV too narrow, and can close."], "caution": "Some of these results are doubtful; see the notes after them.", "structure": {"cell": {"a": 5.227, "c": 9.019}, "sites": [["Rb", "1a", 0, 0, 0], ["K", "4i", 0, 0.5, 0.2581], ["Cu", "1b", 0, 0, 0.5], ["O", "2g", 0, 0, 0.3028], ["Se", "1c", 0.5, 0.5, 0]], "relaxed_in": "r²SCAN+rVV10", "starting_structure": "a calculated one from the Open Quantum Materials Database"}, "values": {"electron_mass_mₑ": 1.2, "electron_masses_by_direction_mₑ": {"in the ab plane": 1.4, "along c": 1.0}, "electron_density_of_states_mass_mₑ": 2.3, "effective_density_of_conduction_states_at_300_K_per_cm3": 9e+19, "conduction_bottom_at": "Γ", "distance_to_the_next_conduction_band_eV": 1.59, "hole_mass_mₑ": 5.1, "hole_masses_by_direction_mₑ": {"in the ab plane": 3.7, "along c": 21}, "hole_density_of_states_mass_mₑ": 10, "effective_density_of_valence_states_at_300_K_per_cm3": 8.2e+20, "valence_top_at": "Z", "distance_to_the_next_valence_band_eV": 0.0}, "ground_state": {"method": "r²SCAN+rVV10", "program": "dft", "energy_above_hull_meV_per_atom": 0, "magnetic_order": "none"}, "notes_on_the_results": {"notes": ["Two bands meet at the valence top, to within 5 meV.", "The gap of these bands, 1.39 eV, is well under HSE06's with spin–orbit coupling, 2.57, so their edges may be other states than the real ones, or have other shapes."], "on_the_method": {"known_error": "We have no test on bands as narrow as its holes', whose masses depend strongly on the functional, and whose real carriers often hop as small polarons."}}, "run_times": {"this_property": ["r²SCAN+rVV10 single point with band energies, 2 runs (9 atoms, 36 k-points): 20 s (bands at 30 k-points) and 22 s (bands at 20 k-points) on 4 vCPUs (Intel Xeon).", "r²SCAN+rVV10 single point with band energies, 4 runs (9 atoms, 36 k-points): from 8 s (bands at 152 k-points) to 16 s (bands at 320 k-points) on 16 vCPUs (Intel Xeon), summing to 46 s.", "BoltzTraP2, band interpolation and Boltzmann transport (9 atoms, 3 bands, 401 irreducible k-points): 10 s on 4 vCPUs (AMD EPYC).", "Together these used 16 vCPU-minutes."]}}